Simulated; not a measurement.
{"formula": "BiMgVO5", "space_group": "P2_1/c", "property": "point defect", "of": {"defect": "Si on V's site"}, "method": {"name": "HSE06 supercell at one k-point, with the atoms held where r²SCAN left them after a search in PBEsol, and corrected for its size", "program": "VASP 6.6.1, with our DFT code for the band gap and the permittivities, and pydefect 0.10.1 for the correction", "known_error": "Only two deep acceptors' levels were checked, which were 0.06 and 0.13 eV deeper than measured; it binds localised holes less deeply than our study in r²SCAN, by up to 2 eV in the widest gaps."}, "notes": ["Charges from +3 to −1 were calculated, in a supercell of 96 atoms whose images lie 10.4 Å apart. There, at one mean-value k-point, away from Γ, VASP relaxed 15 defect structures with PBEsol, and then, with r²SCAN, the best at each charge that the defect held. A relaxation stops, often at its first step in the second functional, once it is predicted to gain under 4 meV more in the first or 8 meV in the second, and that gain is counted. One that runs out of steps may have up to 50 meV left. The size correction (after Kumagai and Oba) uses a static permittivity of 9 to 22 by axis.", "Only the nearest neighbours are listed, so longer bonds may be left out.", "In such a compound of Bi and V, HSE06's gap may be too wide as well as too narrow, and the levels' depths err with it.", "The remaining notes are on the crystal's structure and ground state.", "With spin–orbit coupling a gap in r²SCAN is usually too narrow, so it needn't be nearer the real one than the gap without."], "caution": "Some of these results are doubtful; see the notes after them.", "structure": {"cell": {"a": 5.31, "b": 11.605, "c": 7.847, "beta": 113.03}, "sites": [["Bi", "4e", 0.0656, 0.0947, 0.1796], ["Mg", "4e", 0.4491, 0.079, 0.8236], ["V", "4e", 0.1897, 0.6492, 0.9732], ["O", "4e", 0.1493, 0.1729, 0.6311], ["O", "4e", 0.2373, 0.0261, 0.9837], ["O", "4e", 0.2569, 0.5731, 0.1741], ["O", "4e", 0.2958, 0.5699, 0.8261], ["O", "4e", 0.3261, 0.7145, 0.5155]], "relaxed_in": "r²SCAN", "starting_structure": "a calculated one from the Materials Project"}, "values": {"host_band_gap_eV": 4.4, "stable_charges": [0, -1], "further_charges_may_be_stable": true, "transition_levels": [{"charges": "0/-1", "above_valence_band_eV": 0.69, "below_conduction_band_eV": 3.71}]}, "ground_state": {"method": "r²SCAN", "program": "our DFT code", "energy_above_hull_meV_per_atom": 0, "magnetic_order": "none"}, "notes_on_the_results": {"notes": ["VASP then ran HSE06 on three of the defect's structures and on the perfect cell, with the atoms held. Those are the states that were stable in r²SCAN or might become so, and the hybrid hasn't tested any other charge. The valence-band top is the perfect cell's highest level, moved by r²SCAN's step from its k-point to the true top, and the gap of 4.4 eV is HSE06's by our DFT code. These values leave out spin–orbit coupling, which narrows the ground state's gap by 0.11 eV.", "As the Fermi level rises through the gap, the defect's charge goes from 0 to −1. (0/−1) lies 0.69 eV above the valence-band top and 3.71 eV below the conduction-band bottom. No positive state was found to be stable in the gap (but no starting structure put a second hole into the first one's distortion).", "Counting from the valence-band top, the study from r²SCAN's energies, in the same gap, has (0/−1) at 1.19 eV. That study's energy at a charge of 0 isn't plain r²SCAN's, whose self-interaction tends to spread a carrier. The trapped hole's energy is taken from its orbital, as calculated in the same structure without that carrier.", "At a charge of −1, it has 4 O at 1.63 to 1.66 Å, where V had 4 O at 1.68 to 1.73 Å. At a charge of 0, with one unpaired electron and 67% of the atoms' spin on three O and one Bi, it has 4 O at 1.63 to 1.67 Å, where V had 4 O at 1.68 to 1.73 Å.", "With self-interaction taken out, the study in r²SCAN traps a hole 1.19 eV from the valence-band top, at a charge of 0. Methods can differ by half an eV or more on such a carrier, even on one structure.", "At a charge of +1, r²SCAN's own state would be stable. It is left out, since this method can't put a further hole's energy on the same footing as the trapped first one's, so the defect may well turn positive.", "The remaining notes are on the crystal's structure and ground state.", "Learned potentials relaxed some other structures of this formula and put them higher, and DFT didn't calculate them, so one may still be lower.", "The ground state's band edges weren't searched for again with spin–orbit coupling, so its gap with that may be too wide.", "Without spin–orbit coupling, a wide gap in r²SCAN of an oxide of Bi is typically within about 10% of the measured edge of absorption."]}, "run_times": {"this_property": ["Our DFT code, r²SCAN single point (32 atoms, 24 k-points): 20 s on 4 vCPUs (AMD EPYC).", "Our DFT code, HSE06 single point with band energies (32 atoms, 12 k-points, bands at 5 k-points): 3.6 min on 16 vCPUs (AMD EPYC).", "Our DFT code, r²SCAN single point with band energies (32 atoms, 48 k-points, bands at 4 k-points): 12 s on 16 vCPUs (AMD EPYC).", "Our DFT code, r²SCAN DFPT Γ-point phonons, permittivity and Born charges with their ground state (32 atoms, 24 k-points, further k-points of its own for the field's response): 99 s on 16 vCPUs (AMD EPYC).", "pydefect, finite-size charge corrections, 23 runs: 2 to 5 s each on 4 vCPUs (Intel Xeon), summing to 52 s.", "Its runs, timed or not, include those on the perfect crystal, and the semilocal search for the defect's structures."]}}